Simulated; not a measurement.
{"formula": "Cu2IrO5", "space_group": "C2/c", "property": "altermagnetism and spin splitting", "method": {"name": "r²SCAN", "program": "dft", "known_error": "Its classing of a given order agreed with a second analysis for all 137 antiferromagnets in our tests, so it is as sure as the calculated order and structure."}, "notes": ["These values belong to the calculated collinear order, which may well not be the real one, and another order would have others.", "In the calculated order, spins are parallel out to 2.67 Å, and opposed in all of the Cu–Cu pairs at 3.14 Å and in half at 3.46 Å. The real crystal's pattern can be another.", "The values leave out spin–orbit coupling.", "The remaining notes are on the crystal's structure and ground state.", "r²SCAN binds monovalent Cu in oxides too weakly against divalent Cu and the metal, by about 0.1 eV for each Cu atom in our test against measurement. So it makes Cu₂O unstable against CuO and Cu, though the real one is stable.", "Without a U, r²SCAN can turn an insulating oxide or halide with moments into a metal.", "r²SCAN can give a metal moments that are too large, or that the real one lacks, and can choose the wrong order."], "caution": "The crystal's structure or ground state is in some doubt; see the notes after the results.", "structure": {"cell": {"a": 9.669, "b": 5.281, "c": 6.977, "beta": 111.84}, "sites": [["Cu", "8f", 0.1281, 0.4767, 0.2183], ["Ir", "4a", 0, 0, 0], ["O", "4e", 0, 0.8306, 0.25], ["O", "8f", 0.0781, 0.3366, 0.4507], ["O", "8f", 0.1899, 0.1389, 0.1454]], "relaxed_in": "r²SCAN", "starting_structure": "a calculated one from the Alexandria database"}, "values": {"is_altermagnet": false, "largest_spin_moment_within_a_sphere_μB": 0.67, "best_other_order_less_best_altermagnet_meV_per_magnetic_atom": -5.6}, "ground_state": {"method": "r²SCAN", "program": "dft", "energy_above_hull_meV_per_atom": 70, "magnetic_order": "antiferromagnetic"}, "notes_on_the_results": {"notes": ["It isn't an altermagnet, since a translation takes one spin's atoms to the other's, which makes the two spins' bands the same at every k-point. Of the orders that were searched, the best altermagnet lies 5.6 meV per Cu higher. That compares the best order of each sort on the structure and k-points of the search's rougher runs, and so leaves out what each gains by relaxing.", "The remaining notes are on the crystal's structure and ground state.", "In its magnetic order, a distortion strains the crystal by up to 1.0% and shifts atoms by up to 0.05 Å, which is averaged out in the structure that is given."]}}